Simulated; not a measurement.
{"film": "amorphous In–Ga oxide (In:Ga = 2:1)", "defect": "an oxygen vacancy", "method": "Plane-wave PAW DFT in VASP 6.6.1, with the potentials In_d, Ga_d_GW, Zn, O and H, at 450 eV, in a periodic amorphous cell of about 72 metal atoms, made self-consistent at the one k-point (¼, ¼, ¼). Each run begins with a rough one in PBEsol, which in a charged cell gives a BRMIX warning, as it starts from neutral atoms. Every run is a single point at a structure that r²SCAN relaxed in our DFT code, in a cell that a learned potential had quenched. A defect's structure is a minimum from a search about one site. It needn't be the lowest there, nor its charge the stable one. The cell has one defect for about 100 O, and a uniform background cancels any charge. Its O are matched to the perfect film's by the least movement, which also names any vacant site, and a distance from the defect is from the nearest of that site and its H. The O K edge is the absorption of X-rays by one O's 1s electron, in the dipole approximation, as the mean of three polarisations. The cell is made self-consistent, without spin, with a whole 1s electron or half of one taken from that O and from the cell, in the meta-GGA r²SCAN or LAK. With that density held, the empty levels are found at four special k-points. A line's energy is its level, plus the cost in total energy of the whole hole in the same functional, plus one constant for each method, which puts crystalline ZnO's highest peak at 537.6 eV, the median of seven published spectra, which span 1.1 eV. Lines are Gaussians, 1 eV wide at half height, and there are no vibrations or excitations of a second electron. Everything is for 528 to 548 eV. The edge is where the cross-section first reaches 0.25 Mb, the mean energy is weighted by it, and a peak is a maximum that stands out by 3% of the highest. An initial-state shift is the depth of r²SCAN's 1s level with no hole, less the mean in the perfect cell. For that, the levels of the half of the atoms that lie furthest from the defect are aligned with the perfect cell's. The O is the hydroxyl's, or at a vacancy the one within 4 Å whose level the vacancy changes most, up or down. It's compared with the O at the same site of the perfect film. A film's spectrum would be the mean over all its O. The initial-state shifts aren't corrected for the charged defect's periodic images or background. In, Ga and Zn count as bonded to O within 2.65, 2.35 and 2.5 Å, and to H within 2.45, 2.2 and 2.25, and H to O within 1.3.", "film's_making": "The film is modelled by 8 cubic, periodic and stoichiometric cells of 180 atoms, with no surface and no hydrogen of their own. A learned potential cooled each from a melt, at 10 K/ps from 1,900 to 700 K, at no pressure. r²SCAN relaxed the cells to zero pressure, though a cube keeps a shear stress of about 1 GPa, and aged them: it put a vacancy (neutral, and +2) or a proton at each O, or a hydride beside each metal atom, relaxed, undid that and relaxed again, and kept any form that was over 0.04 eV lower with no O–O or metal–metal bond. A wider search can still find lower ones. A sputtered or ALD film isn't made so, and its structure may differ.", "known_errors": "At three sites in r²SCAN with a whole hole, a 3×3×3 mesh in place of the four k-points changed the cross-section by 1% on average, and moved the edge and peaks by at most 0.1 eV, though a faint peak can come or go. No larger cell was tried, and no second code has repeated a spectrum.", "lab_check": "Six measured peaks of crystalline β-Ga₂O₃, In₂O₃ and Mg(OH)₂ were compared with our nearest ones. On the scale that we had fixed beforehand, from the highest peaks of ZnO and MgO, r²SCAN's with a whole hole were 1.0 eV off on average, or 30% of the peaks' spacing, which misses our bar of 15%. That matched different peaks of MgO, so after seeing the spectra we set the scale here on ZnO alone. On it the miss is 0.5 eV (15%) with a whole hole in either functional, which is no fresh test. Half a hole does as well on the oxides, but gives no separate first peak in the hydroxide. The heights weren't checked, and we found no measured spectrum of a film like these or of a defect.", "series": "O K edges: oxygen vacancies in amorphous In–Ga oxide (In:Ga = 2:1)", "cell": {"name": "cell 7, site 147, from a later search", "atoms_with_no_defect": "In48 Ga24 O108", "side_Å": 13.21, "film's_density_g/cm³": 6.44}, "charge": "+2", "metals_about_the_vacant_site_in_the_perfect_film": "In2Ga", "atoms_within_4_Å_of_the_defect_or_described_below,_by_their_numbers_in_this_cell,_xyz_in_Å": "the vacant site: 0.00 0.00 0.00; O 141: -0.94 -1.02 -1.11; O 156: 0.81 1.42 -0.95; Ga 54: -1.12 0.79 -1.47; In 6: 0.77 -2.11 -0.54; In 25: 1.08 1.95 1.09; Ga 48: -0.38 -1.12 2.46; O 118: 0.89 0.27 2.59; O 109: -2.20 1.65 -0.23; O 130: 0.59 -2.34 1.51; O 174: -1.94 -0.27 2.11; In 37: 2.67 0.30 -1.41; O 144: 2.80 -1.36 0.10; O 96: 1.59 -1.42 -2.37; O 170: -0.72 2.37 2.08; Ga 49: -2.43 1.45 1.58; O 178: 3.00 1.21 0.89; O 124: -0.64 1.68 -3.06; Ga 51: 0.78 2.64 -2.50; In 4: 2.96 -0.46 2.29; O 129: -2.83 0.39 -2.47; In 42: -2.72 -1.76 -2.21", "O": "atom 156", "is": "the most changed O within 4 Å", "neighbours_(and_how_many_O_each_metal_has)": "Ga at 1.97 Å (4 O), Ga at 2.10 Å (5 O), In at 2.12 Å (6 O), In at 2.23 Å (7 O)", "from_the_defect_Å": 1.89, "in_the_perfect_film": "Ga at 1.82 Å (4 O), In at 2.06 Å (6 O), In at 2.06 Å (6 O)", "moved_from_there_Å": 0.99, "initial-state_shift_in_r²SCAN_eV": 0.74, "of_which_the_change_from_the_perfect_film_eV": 1.1, "absorption_in_the_perfect_film": {"cross-section_in_Mb_at_every_0.5_eV_from_528_eV": {"r²SCAN, whole hole": "0.00 0.00 0.00 0.00 0.01 0.03 0.09 0.20 0.38 0.55 0.66 0.70 0.70 0.66 0.56 0.59 0.66 0.60 0.60 0.62 0.63 0.65 0.69 0.73 0.72 0.74 0.77 0.73 0.65 0.55 0.48 0.42 0.41 0.41 0.40 0.39 0.40 0.42 0.43 0.44 0.41", "r²SCAN, half a hole": "0.00 0.00 0.00 0.01 0.02 0.05 0.12 0.23 0.39 0.55 0.68 0.74 0.74 0.64 0.56 0.64 0.66 0.66 0.70 0.70 0.68 0.68 0.77 0.81 0.81 0.85 0.87 0.89 0.88 0.76 0.60 0.52 0.52 0.49 0.47 0.49 0.50 0.52 0.52 0.50 0.48", "LAK, whole hole": "0.00 0.00 0.00 0.00 0.01 0.04 0.10 0.22 0.38 0.53 0.64 0.68 0.67 0.64 0.56 0.60 0.64 0.57 0.56 0.58 0.60 0.63 0.67 0.70 0.68 0.70 0.74 0.71 0.65 0.56 0.48 0.41 0.40 0.41 0.39 0.38 0.40 0.41 0.43 0.43 0.40"}, "peaks_in_eV_(and_Mb)": {"r²SCAN, whole hole": "533.6 (0.70), 535.9 (0.66), 541.0 (0.77), 547.3 (0.44)", "r²SCAN, half a hole": "533.8 (0.75), 537.2 (0.71), 541.7 (0.90), 546.8 (0.52)", "LAK, whole hole": "533.6 (0.68), 535.8 (0.64), 541.0 (0.74), 547.3 (0.44)"}, "edge_eV": {"r²SCAN, whole hole": 531.64, "r²SCAN, half a hole": 531.56, "LAK, whole hole": 531.61}, "mean_energy_eV": {"r²SCAN, whole hole": 539.2, "r²SCAN, half a hole": 539.46, "LAK, whole hole": 539.2}}, "absorption_with_the_defect": {"cross-section_in_Mb_at_every_0.5_eV_from_528_eV": {"r²SCAN, whole hole": "0.00 0.00 0.00 0.00 0.00 0.00 0.01 0.05 0.14 0.33 0.64 0.99 1.22 1.23 1.07 0.98 0.81 0.64 0.60 0.57 0.55 0.58 0.61 0.65 0.68 0.67 0.62 0.57 0.53 0.47 0.40 0.35 0.29 0.24 0.22 0.21 0.24 0.28 0.32 0.36 0.40", "r²SCAN, half a hole": "0.00 0.00 0.00 0.00 0.00 0.01 0.03 0.09 0.20 0.34 0.55 0.81 1.11 1.25 1.26 1.23 0.99 0.84 0.76 0.67 0.66 0.68 0.72 0.81 0.86 0.84 0.80 0.76 0.72 0.62 0.52 0.42 0.34 0.28 0.25 0.26 0.29 0.32 0.36 0.40 0.44", "LAK, whole hole": "0.00 0.00 0.00 0.00 0.00 0.00 0.01 0.05 0.14 0.34 0.66 1.01 1.24 1.22 1.02 0.90 0.76 0.62 0.58 0.55 0.53 0.57 0.59 0.59 0.62 0.64 0.60 0.55 0.51 0.48 0.41 0.35 0.29 0.25 0.22 0.21 0.23 0.27 0.31 0.35 0.39"}, "peaks_in_eV_(and_Mb)": {"r²SCAN, whole hole": "534.2 (1.26), 540.2 (0.68)", "r²SCAN, half a hole": "535.2 (1.26), 540.0 (0.86)", "LAK, whole hole": "534.2 (1.27), 540.4 (0.64)"}, "edge_eV": {"r²SCAN, whole hole": 532.33, "r²SCAN, half a hole": 532.21, "LAK, whole hole": 532.3}, "mean_energy_eV": {"r²SCAN, whole hole": 538.38, "r²SCAN, half a hole": 538.63, "LAK, whole hole": 538.37}}, "change_from_the_perfect_film_eV": {"edge": {"r²SCAN, whole hole": 0.68, "r²SCAN, half a hole": 0.64, "LAK, whole hole": 0.69}, "mean energy": {"r²SCAN, whole hole": -0.81, "r²SCAN, half a hole": -0.83, "LAK, whole hole": -0.83}}, "run_times": ["r²SCAN ground state, with core levels and field gradients, in VASP, 2 runs (179 to 180 atoms): 581 to 745 s each on 16 vCPUs (AMD EPYC).", "r²SCAN single point with a core hole, and its absorption at that density, in VASP, 2 runs (179 to 180 atoms): 2,375 to 3,586 s each on 16 vCPUs (AMD EPYC, Intel Xeon).", "r²SCAN single point with half a core hole, and its absorption at that density, in VASP, 2 runs (179 to 180 atoms): 2,870 to 3,994 s each on 16 vCPUs (AMD EPYC).", "LAK single point with a core hole, and its absorption at that density, in VASP, 2 runs (179 to 180 atoms): 2,623 to 2,947 s each on 16 vCPUs (AMD EPYC).", "LAK ground state, with core levels and field gradients, in VASP, 2 runs (179 to 180 atoms): 754 to 785 s each on 16 vCPUs (AMD EPYC)."]}